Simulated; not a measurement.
{"formula": "Ba2ZnZrS5", "space_group": "Cmc2_1", "property": "Seebeck coefficient against doping and temperature", "of": {"carriers": "electrons"}, "method": {"name": "Boltzmann equation at a constant relaxation time, on HSE06's bands with spin–orbit coupling, as our own script fitted them to its levels and r²SCAN's", "program": "The DFT code and BoltzTraP2 26.3.1", "known_error": "In our only tests with gaps over 1 eV in r²SCAN, on three oxides and TiCoSb, whose gaps reach 2.2 eV, it fell short of all 14 measured coefficients, typically by a third. Our checks add no k-points between the lines that a note describes, so a value can occasionally be off by several times what they show, above all where many bands cross near an edge, as in a supercell."}, "notes": ["Each mass is that of one parabolic band with as many electrons and the same conductivity or Seebeck coefficient.", "While one sign of carrier conducts, the coefficient depends on how the relaxation time changes with energy, and not on its length. The second set of values has scattering in proportion to the density of states, which in doped crystals missed measurements by more, nearly always falling short, and sometimes had the wrong sign.", "The highest power factor is sought among the dopings of 10¹⁷ to 10²¹ per cm³ that give the coefficient the carriers' own sign, and leave the Fermi level within 0.5 eV of the gap.", "Doping only moves the Fermi level in the static crystal's bands, which is crude at 10²¹ per cm³. Phonon drag and polarons are left out, and whether the crystal can be so doped or so heated isn't calculated.", "The remaining notes are on the crystal's structure and ground state.", "The gap in r²SCAN+rVV10 is typically 20 to 30% too narrow, by our tests."], "caution": "Some of these results are doubtful; see the notes after them.", "structure": {"cell": {"a": 3.963, "b": 17.829, "c": 12.6}, "sites": [["Ba", "4a", 0, 0.1123, 0], ["Ba", "4a", 0, 0.1271, 0.3777], ["Zn", "4a", 0, 0.4436, 0.2421], ["Zr", "4a", 0, 0.2084, 0.6739], ["S", "4a", 0, 0.0606, 0.6435], ["S", "4a", 0, 0.2885, 0.0398], ["S", "4a", 0, 0.307, 0.3119], ["S", "4a", 0, 0.3465, 0.6854], ["S", "4a", 0, 0.4991, 0.4026]], "relaxed_in": "r²SCAN+rVV10", "starting_structure": "a calculated one from the Alexandria database"}, "values": {"net_doping_per_cm3": [1e+18, 1e+19, 1e+20, 1e+21], "seebeck_coefficient_microvolt_per_K": {"300 K": [-488, -294, -121, -18], "600 K": [-572, -374, -182, -36], "900 K": [-614, -415, -220, -53]}, "seebeck_coefficient_with_scattering_by_density_of_states_microvolt_per_K": {"300 K": [-431, -240, -95, 4], "600 K": [-533, -337, -156, -14], "900 K": [-582, -384, -193, -34]}, "seebeck_coefficient_by_axis_microvolt_per_K": {"a": {"300 K": [-492, -297, -124, -22], "600 K": [-575, -378, -186, -43], "900 K": [-618, -420, -225, -61]}, "b": {"300 K": [-428, -231, -43, null], "600 K": [-487, -289, null, null], "900 K": [null, null, null, null]}, "c": {"300 K": [-487, -292, -119, 6], "600 K": [-568, -370, -178, 5], "900 K": [-603, -405, -207, -3]}}, "conductivity_over_relaxation_time_1e18_per_ohm_m_s": {"300 K": [0.048, 0.47, 4.5, 32], "600 K": [0.044, 0.44, 4.3, 31], "900 K": [0.042, 0.41, 4.0, 30]}, "conductivity_over_relaxation_time_by_axis_1e18_per_ohm_m_s": {"a": {"300 K": [0.11, 1.1, 10, 81], "600 K": [0.1, 1.0, 9.9, 80], "900 K": [0.097, 0.97, 9.5, 77]}, "b": {"300 K": [0.0057, 0.053, 0.29, null], "600 K": [0.0029, 0.028, null, null], "900 K": [null, null, null, null]}, "c": {"300 K": [0.031, 0.31, 2.9, 16], "600 K": [0.029, 0.29, 2.8, 15], "900 K": [0.026, 0.26, 2.5, 13]}}, "undoped_seebeck_coefficient_microvolt_per_K": {"900 K": -626}, "undoped_seebeck_coefficient_with_scattering_by_density_of_states_microvolt_per_K": {"900 K": -953}, "undoped_seebeck_coefficient_by_axis_microvolt_per_K": {"a": {"900 K": -808}, "b": {"900 K": 786}, "c": {"900 K": -432}}, "undoped_conductivity_over_relaxation_time_1e18_per_ohm_m_s": {"900 K": 0.00013}, "undoped_conductivity_over_relaxation_time_by_axis_1e18_per_ohm_m_s": {"a": {"900 K": 0.00028}, "b": {"900 K": 2.4e-05}, "c": {"900 K": 9.3e-05}}, "undoped_carriers_of_each_sign_per_cm3": {"900 K": 2500000000000000.0}, "fermi_level_above_the_conduction_band_bottom_eV": {"300 K": [-0.08, -0.02, 0.07, 0.39], "600 K": [-0.22, -0.1, 0.05, 0.38], "900 K": [-0.37, -0.19, 0.0, 0.37]}, "conductivity_mass_in_electron_masses": {"300 K": [0.59, 0.59, 0.62, 0.88], "600 K": [0.64, 0.64, 0.66, 0.9], "900 K": [0.68, 0.68, 0.7, 0.93]}, "seebeck_mass_in_electron_masses": {"300 K": [0.96, 0.97, 0.98, 0.59], "600 K": [0.92, 0.92, 0.89, 0.6], "900 K": [0.85, 0.84, 0.82, 0.59]}, "highest_power_factor_over_relaxation_time_1e10_W_per_m_K2_s": {"300 K": 6.8, "600 K": 14, "900 K": 21}, "doping_at_that_power_factor_per_cm3": {"300 K": 7e+19, "600 K": 1e+20, "900 K": 2e+20}, "seebeck_coefficient_at_that_power_factor_microvolt_per_K": {"300 K": -144, "600 K": -164, "900 K": -170}, "gap_of_these_bands_eV": 1.78}, "ground_state": {"method": "r²SCAN+rVV10", "program": "dft", "energy_above_hull_meV_per_atom": 24, "magnetic_order": "none"}, "notes_on_the_results": {"notes": ["The bands are r²SCAN's, corrected by a fit to HSE06's own levels at 36 k-points. Near the edges the fit misses a point that is left out of it by about 5 meV, on average.", "The bands have a gap of 1.78 eV, against a gap of 1.23 eV in r²SCAN with spin–orbit coupling.", "The sums count the calculated bands' states within 1.2 eV of the band edges, with BoltzTraP2's limit on the Fermi function's argument (fd._FD_XMAX) set to 60. For the second set, our script finds the mean squared velocity at each energy in bins of 0.005 meV, on up to eight randomly shifted k-meshes.", "BoltzTraP2 interpolated the bands from 252 k-points that symmetry leaves distinct, and misses further points near the edges by about 2 meV. The crystal's lattice planes lie up to 12.6 Å apart, so each k-point near a band edge was put on a line of 12 across the zone, at right angles to those planes. As a check, the sums were repeated with lines of half as many, and with a Fourier series that is smoother from one line to the next, each time with other random shifts. That changes the given tables of Seebeck coefficients and conductivities by 5% or less, with a coefficient's size taken as at least 86 μV/K and at most 500. The values along an axis are null wherever it conducts under 2% as well as the best, since the fit's errors of a few meV can exceed the bands' own dispersion along it.", "The undoped values hang on the gap, and the coefficient above all on the assumption that electrons and holes have the same relaxation time. At 900 K they hold only for a perfect crystal, since a real one's defects can outnumber so few carriers. At 300 and 600 K so few carriers cross the gap that they aren't given.", "The values without an axis are for grains of all orientations side by side. It can conduct under 5% as well along b as it does at best, so the coefficient there is of little use."]}, "run_times": {"this_property": ["r²SCAN single point (18 atoms, 24 k-points): 19 s on 4 vCPUs (AMD EPYC).", "r²SCAN single point (18 atoms, 120 k-points): 14 s on 16 vCPUs (AMD EPYC).", "r²SCAN single point with band energies (18 atoms, 24 k-points, bands at 48 k-points): 18 s on 16 vCPUs (AMD EPYC).", "r²SCAN single point with band energies (18 atoms, 24 k-points, bands at 8 k-points): 20 s on 4 vCPUs (AMD EPYC).", "r²SCAN+SOC single point with band energies, 5 runs (18 atoms, 24 k-points): from 29 s (bands at 9 k-points) to 2.6 min (bands at 62 k-points) on 16 vCPUs (Intel Xeon), summing to 7.4 min.", "Gaussian-process model of a hybrid's correction to the bands, 3 runs: 1 to 2 s each on 4 vCPUs (AMD EPYC), summing to 5 s.", "HSE06+SOC single point with band energies, 2 runs (18 atoms, 10 k-points, light settings): 4.5 min (bands at 12 k-points) and 6.8 min (bands at 18 k-points) on 32 vCPUs (Intel Xeon).", "r²SCAN+SOC single point with band energies, 2 runs (18 atoms, 24 k-points): 2.7 min (bands at 66 k-points) and 3.9 min (bands at 67 k-points) on 16 vCPUs (Intel Xeon).", "BoltzTraP2, band interpolation and Boltzmann transport, 3 runs (18 atoms, 28 bands): from 15 s to 23 s (both of those: 252 irreducible k-points) on 4 vCPUs (AMD EPYC), summing to 54 s.", "Together these used 10 vCPU-hours."]}}